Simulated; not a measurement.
{"formula": "MnCo3Ga2", "space_group": "Cmmm", "property": "magnetic ground state among collinear orders", "method": {"name": "r²SCAN", "program": "dft", "known_error": "On metals of V to Ni other than oxides and halides in our tests, it told rightly whether a magnet has a net moment or is an antiferromagnet in 82 of 96, made strong magnets' net moments 14% too large on average, and gave moments to 13 of 22 that have no magnetic order. Its competing phases and elements may have used one too. Put on one zero, their energies agreed within 0.13 meV per atom in nine of ten, but about one magnetic run in fifty ended in another state."}, "notes": ["The moments are spins alone, and a site's is that within a sphere whose radius is about 0.4 of its atom's shortest bond.", "A label such as Co1 counts that element's sites, in the structure's order.", "r²SCAN puts the magnetic metals Cr, Fe and Co too low in energy beside many of their compounds, so one that has been made can seem unstable, most of all where that element is among its competing phases.", "r²SCAN can give a metal moments that are too large, or that the real one lacks, and can choose the wrong order."], "caution": "Some of these results are doubtful; see the notes after them.", "structure": {"cell": {"a": 3.989, "b": 11.938, "c": 2.967}, "sites": [["Mn", "2a", 0, 0, 0], ["Co", "2c", 0.5, 0, 0.5], ["Co", "4j", 0, 0.1702, 0.5], ["Ga", "4i", 0, 0.339, 0]], "relaxed_in": "r²SCAN", "starting_structure": "a calculated one from the Alexandria database"}, "values": {"magnetic_order": "antiferromagnetic", "kind_of_order_is_decided_in_this_method": true, "net_moment_μB_per_formula_unit": 0.0, "site_moments_μB": {"Mn": [3.36, -3.36], "Co1": [0.95, -0.95], "Co2": [1.1, -1.1], "Ga": [0.04, -0.04]}, "list_of_orders": [{"order": "the ground state's order (spins opposed in none of the Mn–Mn pairs at 2.90 Å and all at 6.34 Å)", "energy_meV_per_magnetic_atom": -25}, {"order": "parallel spins", "energy_meV_per_magnetic_atom": 0}, {"order": "parallel spins on Mn with Co2 opposed", "energy_meV_per_magnetic_atom": 13.3}, {"order": "spins opposed in all of the Mn–Mn pairs at 2.90 Å and none at 6.34 Å", "energy_meV_per_magnetic_atom": 84}]}, "ground_state": {"method": "r²SCAN", "program": "dft", "energy_above_hull_meV_per_atom": 14}, "notes_on_the_results": {"notes": ["By their coarse meshes of k-points, the list's energies can be several meV off.", "The crystal lies 14 meV per atom above another structure of this formula, one built by analogy with a form of TiCo₃Ga₂, in space group P-3m1.", "Spins are parallel out to 2.52 Å, and opposed in all of the Co2–Co2 pairs at 2.76 Å and in none of the Co1–Co2 pairs at 2.85 Å. The spins form (010) layers 2.0 Å apart, three up and three down.", "This is the lowest state found from 16 collinear starts. The list's distances and energies, per Mn or Co atom, are from rougher runs with fewer k-points, on the structure relaxed from parallel spins. With the two compared states relaxed and with the full k-points, this state lies 28 meV per Mn or Co atom below parallel spins. The list leaves out further states, from +87 up."]}}